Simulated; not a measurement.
{"fragment": "CH3Cl", "formula": "CH3Cl", "face": "RuAl(110)", "about": "Part of a network of reactions for the thermal atomic layer deposition of RuAl on itself. The slab was cut from the crystal at rev-vdW-DF2's lattice (a = 2.993 Å), and is 6.3 Å thick, with its lowest 50% of atoms held and Al and Ru outermost. In rev-vdW-DF2 its surface energy is 42% above that of the lowest face that was tried, (100), at chemical potentials midway between those of the film's equilibria with its two neighbouring solids. In rev-vdW-DF2's tests of this slab with Cl, CO and an adatom, a finer k-mesh than the energies' moved an energy of adsorption by up to 0.007 eV (0.4%), a wider cell (where the site was the same) by 0.01 eV (0.6%), and more held layers by 0.05 eV (2.7%), where the percentages are of those energies' mean size. The clean slab has no moment in rev-vdW-DF2, but r²SCAN+rVV10 has a magnetic state that is 1 meV an atom lower, which isn't used.", "method": "Plane-wave PAW DFT. rev-vdW-DF2 made the structures and vibrations, from starts that learned potentials proposed, and r²SCAN+rVV10, optB88-vdW and RPBE are single points on those structures. optB88-vdW is close kin to rev-vdW-DF2, so their agreement shows little, and RPBE has no dispersion, so it binds large fragments too weakly. A star marks what is adsorbed. Each fragment is alone in its cell on a clean face, where a film that grows is crowded and rough. Energies are electronic, with no zero-point energy unless they say so. The slab is Al32Ru32, with its lowest 32 atoms held, in a cell of 1.01 nm² by 25 Å, with a dipole correction. Its k-mesh is 2×2 shifted for structures and 3×3 for energies, which are extrapolated from a Gaussian smearing of 0.2 eV. Each energy had a search for lower electronic states. rev-vdW-DF2's also tested for a magnet, and the other methods have spin only where it found one. Free molecules and solids were relaxed in rev-vdW-DF2 too, in cells and meshes of their own, and each method has one cutoff for them and the slab. Atoms count as bonded within 1.22 times the sum of their covalent radii plus 0.1 Å, and hollows of different stacking aren't told apart. Wavenumbers are with the slab held still, so by the reduced mass the stretch of a bond to one of its atoms is too low, by up to about half where that atom is much the lighter.", "search": "The learned potential PET-MAD relaxed 40 starts, which were made by docking it at random sites. It then tried 16 changes to the lowest. Another learned potential relaxed 96 more starts. DFT relaxed 5 of the proposed structures.", "known_errors": ["Against 9 binding energies of H, O and small molecules on Ru, Rh and Ir, derived from measurements, the mean absolute error was 0.33 eV (29% of the mean size) in rev-vdW-DF2, 0.49 (43%) in r²SCAN+rVV10, 0.33 (29%) in optB88-vdW and 0.29 (25%) in RPBE. In rev-vdW-DF2, all of them were too strong. RPBE's error is mostly that of NH₃ and two alkanes, which it binds too weakly or not at all. In rev-vdW-DF2, 7 differences between them of over 0.2 eV (0.61 on average) were 25% off, and 100% had the right sign. So rev-vdW-DF2 missed our pass mark (0.2 eV and 25%, with differences under 50% off and 85% right in sign). Trends between faces are barely tested. No measured case had a halogen, a precursor or a large ligand, or was on Mo or a compound.", "A random 75 early fragments were searched again, about three times as hard and from another seed. In rev-vdW-DF2 that found a state over 0.1 eV lower (3% of a mean formation energy) in 6 of them, by at most 0.8 eV. The larger ones among them had had about 50 to 65 starts on PET-MAD, where later ones have 112."], "adsorption_energy_eV": {"reaction": "CH3Cl(g) → CH3Cl*", "rev-vdW-DF2": -0.69, "r²SCAN+rVV10": -0.79, "optB88-vdW": -0.7, "RPBE": -0.09, "range": "0.70 eV, 123% of their mean size (0.10 eV without RPBE)", "signs": "agree"}, "formation_energy_eV": {"reaction": "CH4(g) + HCl(g) → CH3Cl* + H2(g)", "rev-vdW-DF2": 0.16, "r²SCAN+rVV10": 0.15, "optB88-vdW": 0.13, "RPBE": 0.84, "range": "0.71 eV, 222% of their mean size (0.03 eV without RPBE)", "signs": "agree"}, "desorption": {"about": "Whole, by detailed balance with an ideal gas, assuming that every collision sticks with no barrier, on 15 sites a nm². It may react sooner. The adsorbate's atoms vibrate harmonically on a rigid slab, with imaginary modes and those under 50 cm⁻¹ raised to that, which understates the entropy of what is loosely bound.", "°C": [200, 300, 400], "rev-vdW-DF2_zero_point_change_on_adsorbing_eV": 0.02, "free_energy_of_adsorption_at_10_Pa_eV": {"rev-vdW-DF2": [0.41, 0.62, 0.83], "r²SCAN+rVV10": [0.3, 0.52, 0.73], "optB88-vdW": [0.39, 0.61, 0.82]}, "log10_rate_constant_per_s": {"rev-vdW-DF2": [8.4, 9.5, 10.2], "r²SCAN+rVV10": [7.3, 8.6, 9.4], "optB88-vdW": [8.3, 9.4, 10.1], "range": [1.1, 0.9, 0.8]}, "unbound_at_this_structure_or_too_weakly_bound_for_a_rate_in": ["RPBE"]}, "in_rev-vdW-DF2": {"bonded": "Cl to 1 Ru", "bonds_to_the_slab_Å": {"Cl5–Ru(s)": [2.49]}, "own_bonds_Å": {"C1–H2": 1.09, "C1–H3": 1.1, "C1–H4": 1.09, "C1–Cl5": 1.82}, "bader_charge_e": 0.0, "bader_charges_e": {"C1": 0.1, "H2": 0.06, "H3": 0.06, "H4": 0.06, "Cl5": -0.26}, "work_function_eV": {"clean": 4.91, "with_it": 4.22}, "d_band_centre_of_the_bonded_atoms_when_clean_eV": -0.83, "largest_move_of_a_slab_atom_Å": 0.12, "wavenumbers_cm-1": "43 54 57 131 141 183 630 978 980 1303 1402 1409 2951 3055 3079", "structure_Å": "C1 0.00 0.00 3.34; H2 1.00 -0.41 3.17; H3 -0.12 0.97 2.85; H4 -0.24 0.05 4.41; Cl5 -1.20 -1.13 2.58; Ru(s) -1.11 -1.06 0.09"}, "run_times": ["a search for a fragment's poses with the learned potential PET-MAD (69 atoms): 151 s on 16 vCPUs (AMD EPYC).", "relaxations with a learned potential, and not DFT (69 atoms): 24 s on one shared H100.", "rev-vdW-DF2 relaxation of a slab, 6 runs (64 to 69 atoms): 22 to 490 s each on 16 vCPUs (AMD EPYC, Intel Xeon).", "rev-vdW-DF2 single point on a slab, with a search for lower electronic states, 3 runs (64 to 69 atoms): 15 to 615 s each on 16 vCPUs (AMD EPYC, Intel Xeon).", "r²SCAN+rVV10 single point on a slab, with a search for lower electronic states, 2 runs (64 to 69 atoms): 129 to 202 s each on 16 vCPUs (Intel Xeon).", "optB88-vdW single point on a slab, with a search for lower electronic states, 2 runs (64 to 69 atoms): 29 to 41 s each on 16 vCPUs (AMD EPYC).", "RPBE single point on a slab, with a search for lower electronic states, 2 runs (64 to 69 atoms): 24 to 32 s each on 16 vCPUs (AMD EPYC).", "rev-vdW-DF2 force constants of an adsorbate by finite differences in the DFT code (69 atoms): 517 s on 16 vCPUs (AMD EPYC)."]}